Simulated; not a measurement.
{"formula": "CaNi3", "space_group": "R-3m", "property": "pair of antisites", "of": {"defect": "Ca and Ni on each other's sites", "charge": 0}, "method": {"name": "r²SCAN supercell, relaxed in a fixed cell", "program": "dft", "known_error": "It wasn't checked against measurement; in our tests larger cells changed it by up to 0.52 eV, and may change it by more where the two atoms aren't neighbours or leave their sites."}, "notes": ["Two nearby atoms of unlike elements, from among Ca and Ni, were exchanged in a ferromagnetic supercell of 48 atoms that repeats every 9.8 Å, and all atoms were relaxed in the fixed cell.", "An element's sites are numbered in the order in which the structure lists them.", "The remaining notes are on the crystal's structure and ground state.", "r²SCAN can give a metal moments that are too large, or that the real one lacks, and can choose the wrong order."], "caution": "The crystal's structure or ground state is in some doubt; see the notes after the results.", "values": {"energy_to_exchange_two_nearby_atoms_eV": 2.5}, "structure": {"cell": {"a": 4.95, "c": 24.049}, "sites": [["Ca", "3a", 0, 0, 0], ["Ca", "6c", 0, 0, 0.1402], ["Ni", "3b", 0, 0, 0.5], ["Ni", "6c", 0, 0, 0.3322], ["Ni", "18h", 0.1654, 0.8346, 0.4137]], "relaxed_in": "r²SCAN", "starting_structure": "a calculated one from the Materials Project"}, "ground_state": {"method": "r²SCAN", "program": "dft", "energy_above_hull_meV_per_atom": 0, "magnetic_order": "ferromagnetic", "kind_of_order_is_decided_in_this_method": false}, "notes_on_the_results": {"notes": ["The cheapest pair that stays exchanged is Ca2–Ni2 (4.44 Å), whose exchange takes 2.50 eV.", "The mean distance to the atoms that were nearest to each site goes from 2.97 to 2.89 Å with Ni on Ca2's site (3 Ca and 12 Ni, which end at 2.61 to 3.25 Å) and from 2.40 to 2.60 Å with Ca on Ni2's site (6 Ni). Those atoms are each site's nearest before the swap, and needn't be so afterwards.", "The exchanged atoms' moments: Ni +0.9 μB, against +0.5 on its own site. Each is counted in a sphere whose size follows the atom's shortest bond, so part of a change can come from that. It changes the crystal's net moment by +0.44 μB.", "A learned potential (PET-OMat) gave DFT its first guesses, and found no other low minimum by pushing the atoms around this pair, leaving aside any in which it goes back. Also relaxed: Ca2–Ni2 (4.40 Å), 0.03 eV higher; Ca2–Ni2 (4.62 Å), 0.11 eV higher; Ca2–Ni3 (2.86 Å), 0.16 eV higher; Ca2–Ni1 (2.93 Å), 0.49 eV higher; Ca2–Ni3 (3.07 Å), 0.67 eV higher; Ca1–Ni2 (5.72 Å), 1.08 eV higher; Ca1–Ni3 (4.71 Å), 1.38 eV higher; Ca1–Ni3 (4.69 Å), 1.44 eV higher. Part of that comparison is only on the relaxation's coarser k-points. Ca1–Ni2 (2.86 Å) and Ca1–Ni3 (3.14 Å) don't count, since on relaxing one of the two atoms goes back to its own site. A further pair was relaxed only with that potential, which puts Ca1–Ni1 (4.92 Å) higher, though it can misrank them.", "The remaining notes are on the crystal's structure and ground state.", "The magnetic order is undecided, since the lowest states are too close to rank with confidence."]}, "run_times": {"this_property": ["The learned potential PET-OMat, relaxations of a supercell with an antisite pair, 2 runs (48 atoms): 33 s (3 defect positions) and 41 s (9 defect positions) on 16 vCPUs (AMD EPYC).", "r²SCAN relaxation in a fixed cell, 13 runs (48 atoms, 3×3×3 k-mesh, spin-polarised): from 76 s (5 steps) to 7.2 min (11 steps) on 16 vCPUs, summing to 38 min.", "r²SCAN single point, 18 runs (spin-polarised): from 20 s (12 atoms, 864 k-points) to 7.7 min (48 atoms, 6×6×6 k-mesh) on 16 vCPUs (AMD EPYC), summing to 46 min.", "r²SCAN single point (12 atoms, 108 k-points, spin-polarised): 15 s on 4 vCPUs (AMD EPYC).", "Together these used 23 vCPU-hours.", "Its runs, timed or not, include those on the perfect crystal."]}}